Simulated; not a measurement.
{"formula": "Ba2YCu3O7", "space_group": "Pmmm", "property": "the elastic constants, and the bulk, shear and Young's moduli, in a hybrid", "method": {"name": "small strains in a hybrid, starting from the crystal as relaxed in HSEsol", "program": "dft", "run_in": "HSEsol", "by_quantity": ["bulk modulus: HSEsol, Hill's mean"], "in_general": "The crystal is strained slightly along each independent direction, in the hybrid that relaxed it and its own magnetic order. Each cell's atoms are relaxed on a coarse k-mesh, and r²SCAN's change of stress on a fine one corrects for that, except in a magnetic or correlated insulator, or where a strain nearly closes r²SCAN's gap. The moduli are Hill's means at 0 K. The DFT code relaxes the crystal and each strained cell's atoms, and gives the stresses. Our own scripts combine them and fit the constants.", "caveats": ["Those differ slightly, which adds to the error of any difference between the runs, and can by itself fail a check."]}, "caution": "Some of these results are doubtful; see the notes after them.", "values": {"bulk_modulus_in_GPa": 132, "shear_modulus_in_GPa": 70, "Young's_modulus_in_GPa": 178}, "structure": {"cell": {"a": 3.8, "b": 3.816, "c": 11.563}, "sites": [["Ba", "2q", 0, 0, 0.3135], ["Y", "1a", 0, 0, 0], ["Cu", "1h", 0.5, 0.5, 0.5], ["Cu", "2t", 0.5, 0.5, 0.1423], ["O", "1d", 0.5, 0, 0.5], ["O", "2r", 0, 0.5, 0.1225], ["O", "2s", 0.5, 0, 0.1219], ["O", "2t", 0.5, 0.5, 0.344]], "relaxed_in": "HSEsol", "starting_structure": "a measured one from the Crystallography Open Database"}, "notes_on_the_results": {"notes": ["The DFT code strained the relaxed crystal in HSEsol. Its largest moment is 0.64 μB. Its stresses are corrected for a coarse k-mesh by runs of r²SCAN. r²SCAN has next to no gap there, so a second coarse mesh checks that correction.", "Elastic constants in GPa (atoms relaxed under strains of about 2%, x along a and y in the plane of a and b): C₁₁ = 262, C₁₂ = 131, C₁₃ = 67.1, C₂₂ = 300, C₂₃ = 61.4, C₃₃ = 172, C₄₄ = 60.1, C₅₅ = 44.6, C₆₆ = 103.", "A polycrystal, by Hill's mean: bulk modulus 132 GPa, shear modulus 69.7 GPa, Young's modulus 178 GPa, Poisson's ratio 0.28.", "The constants are rough, as the moments change abruptly under strain.", "With 25 k-points on the coarse mesh in place of 9, the bulk and shear moduli are 133 and 69.8 GPa, and single strains' stiffnesses move by up to 3%.", "Held at HSEsol's lattice and not its own, and with its atoms relaxed, r²SCAN gives a bulk modulus of 144 GPa and a shear modulus of 70.8 GPa."], "on_the_method": {"caveats": ["The DFT code strained the relaxed crystal in HSEsol. Its largest moment is 0.64 μB. Its stresses are corrected for a coarse k-mesh by runs of r²SCAN.", "The constants are rough, as the moments change abruptly under strain.", "With 25 k-points on the coarse mesh in place of 9, the bulk and shear moduli are 133 and 69.8 GPa, and single strains' stiffnesses move by up to 3%."]}}, "run_times": {"this_calculation": ["r²SCAN relaxation in a fixed cell for the elastic constants, 14 runs (26 atoms, 10×10×10 k-mesh, spin-polarised): from 15 min (7 steps) to 94 min (8 steps) on 16 vCPUs, summing to 8.1 h.", "HSEsol relaxation in a fixed cell for the elastic constants, 7 runs (26 atoms, 9 k-points, spin-polarised): from 12 min (9 steps) to 62 min (11 steps) on 16 vCPUs, summing to 4.0 h.", "r²SCAN single point for the elastic constants, 26 runs (26 atoms, spin-polarised): from 11 s (9 k-points) to 33 s (25 k-points) on 4 vCPUs (AMD EPYC), summing to 8.7 min.", "r²SCAN single point for the elastic constants, 14 runs (26 atoms, 10×10×10 k-mesh, spin-polarised): 3.4 to 13 min each on 16 vCPUs, summing to 2.0 h.", "HSEsol single point for the elastic constants, 6 runs (26 atoms, 25 k-points, spin-polarised): 15 to 58 min each on 16 vCPUs, summing to 2.6 h.", "Together these used 268 vCPU-hours."]}}